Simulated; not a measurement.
{"formula": "KClF4", "space_group": "I4/mcm", "property": "elastic stiffness", "method": {"name": "r²SCAN, from the stresses under strains of about 1% with the atoms relaxed, at 0 K", "program": "dft", "known_error": "In our tests of r²SCAN on semiconductors and insulators without moments, the bulk modulus was typically 6% from the measured one (167 crystals), and the shear modulus 4%, mostly too high (57)."}, "notes": ["The constants are the independent ones, in Voigt's notation, with x along a and y in the plane of a and b.", "The first three moduli are a polycrystal's, as Hill's means of Reuss's and Voigt's bounds, and they give the sound speeds and the Debye temperature. The hydrostatic bulk modulus is a single crystal's, in the limit of zero pressure. The minimum conductivity is Cahill's estimate of what vibrations alone would carry in the same solid fully disordered, at high temperature, and isn't the crystal's.", "An elastically stable crystal can still have unstable vibrations.", "The remaining notes are on the crystal's structure and ground state.", "The gap of a halide in r²SCAN is typically 25 to 35% too narrow, by our tests."], "values": {"bulk_modulus_GPa": 24.6, "shear_modulus_GPa": 8.4, "young_modulus_GPa": 22.7, "poisson_ratio": 0.35, "elastically_stable": true, "elastic_constants_GPa": {"C11": 29.8, "C12": 21.2, "C13": 20.3, "C33": 40.0, "C44": 10.1, "C66": 12.1}, "density_g_per_cm3": 2.5, "hydrostatic_bulk_modulus_GPa": 24.4, "bulk_modulus_bounds_GPa": [24.4, 24.8], "shear_modulus_bounds_GPa": [7.9, 9.0], "universal_anisotropy_index": 0.7, "bulk_over_shear_modulus": 2.91, "young_moduli_along_x_y_z_GPa": [13.4, 13.4, 23.8], "linear_compressibilities_along_x_y_z_per_TPa": [16.2, 16.2, 8.55], "longitudinal_sound_speed_km_per_s": 3.79, "transverse_sound_speed_km_per_s": 1.84, "mean_sound_speed_km_per_s": 2.06, "debye_temperature_K": 241, "minimum_lattice_thermal_conductivity_W_per_m_K": 0.64}, "structure": {"cell": {"a": 6.096, "c": 10.756}, "sites": [["K", "4a", 0, 0, 0.25], ["Cl", "4d", 0, 0.5, 0], ["F", "16l", 0.1493, 0.6493, 0.1192]], "relaxed_in": "r²SCAN", "starting_structure": "a calculated one, made by putting other elements into a structure from the Materials Project or the Crystallography Open Database and relaxing it with the learned potential PET-OMat"}, "ground_state": {"method": "r²SCAN", "program": "dft", "energy_above_hull_meV_per_atom": 0, "magnetic_order": "none"}, "run_times": {"this_property": ["r²SCAN relaxation in a fixed cell for the elastic constants, 4 runs (12 atoms, 5×5×5 k-mesh): from 8 s (3 steps) to 18 s (5 steps) on 16 vCPUs (Intel Xeon), summing to 55 s.", "r²SCAN relaxation in a fixed cell for the elastic constants (12 atoms, 5×5×5 k-mesh, 2 steps): 12 s on 4 vCPUs (Intel Xeon).", "Together these used 15 vCPU-minutes."]}}